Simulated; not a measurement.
{"series": "dissociative adsorption, as the site's atoms change (reaction: B₂H₆(g) → BH₃* + BH₃(g); crystal: Si; face: (001)-2×1; cover of the other sites: H; site: the two atoms of one dimer)", "what_changes": "the site's atoms", "about": "These values are gathered from the members' own records, and the series may have further members that aren't given here. A pair of members is compared in the methods that have both. The methods disagree on it if two put it in opposite orders, each by more than any stated margin, and it's otherwise too close to tell if one is within that margin. Signs are counted likewise. A percentage is null where the mean size is within the margin. Agreement between methods doesn't show that they're right.", "quantities": [{"quantity": "the largest rise on the whole way from the reactants to the products, any desorption included, in eV", "methods_and_checks": [{"for": ["at the two atoms of one dimer (bare Ge and bare Ge)", "at the two atoms of one dimer (bare Si and bare C)", "at the two atoms of one dimer (bare Si and bare Ga)", "at the two atoms of one dimer (bare Si and bare Sn)"], "about": "Plane-wave PAW DFT on slabs in the DFT code, with no zero-point terms. A learned potential proposed the structures, r²SCAN+rVV10 converged them, and any other method is a single point on those. This sort of step missed our check against measurements. Against 3 measured activation energies of hydrides' and HCl's sticking on Si(001) and Ge(001), with zero-point terms added and the lowest of our mechanisms for each, r²SCAN+rVV10 was off by 0.33 eV on average (98% of their mean size), and too low in each. On the same structures the error was 0.26 eV (77%) in HSE06-D3(BJ), 0.21 eV (62%) in rev-vdW-DF2, 0.19 eV (57%) in RPBE. An apparent activation energy of sticking is only a rough measure of the saddle's energy from the gas. RPBE has no dispersion term, so can put a state that dispersion binds, as it does a large adsorbed molecule, far too high. The methods' agreement is therefore also counted without it. A value “on a cluster” is a hybrid's on the slab, corrected to the named method on a cluster that is cut from it, and so isn't independent of that hybrid's."}, {"for": ["at the two atoms of one dimer (bare Si and bare As)", "at the two atoms of one dimer (bare Si and bare Ge)", "at the two atoms of one dimer (bare Si and bare P)", "at the two atoms of one dimer (bare Si and bare Sb)", "at the two atoms of one dimer (bare Si and bare Si)"], "about": "Plane-wave PAW DFT on slabs in the DFT code, with no zero-point terms. A learned potential proposed the structures, r²SCAN+rVV10 converged them, and any other method is a single point on those. This sort of step missed our check against measurements. Against 3 measured activation energies of hydrides' and HCl's sticking on Si(001) and Ge(001), with zero-point terms added and the lowest of our mechanisms for each, r²SCAN+rVV10 was off by 0.33 eV on average (98% of their mean size), and too low in each. On the same structures the error was 0.26 eV (77%) in HSE06-D3(BJ), 0.21 eV (62%) in rev-vdW-DF2, 0.19 eV (57%) in RPBE. An apparent activation energy of sticking is only a rough measure of the saddle's energy from the gas. RPBE has no dispersion term, so can put a state that dispersion binds, as it does a large adsorbed molecule, far too high. The methods' agreement is therefore also counted without it."}], "members": [{"member": "at the two atoms of one dimer (bare Ge and bare Ge)", "r²SCAN+rVV10": 0.83, "CCSD(T) on a cluster": 0.69, "HSE06-D3(BJ)": 0.95, "rev-vdW-DF2": 1.01, "RPBE": 0.9, "ωB97M-V": 0.8}, {"member": "at the two atoms of one dimer (bare Si and bare As)", "note": "Its own record lists a doubt.", "r²SCAN+rVV10": 1.36, "HSE06-D3(BJ)": 1.51, "rev-vdW-DF2": 1.3, "RPBE": 1.27}, {"member": "at the two atoms of one dimer (bare Si and bare C)", "note": "Its own record lists a doubt.", "r²SCAN+rVV10": 0.6, "CCSD(T) on a cluster": 0.43, "HSE06-D3(BJ)": 0.64, "rev-vdW-DF2": 0.56, "RPBE": 0.39, "ωB97M-V": 0.46}, {"member": "at the two atoms of one dimer (bare Si and bare Ga)", "r²SCAN+rVV10": 0.75, "CCSD(T) on a cluster": 0.76, "HSE06-D3(BJ)": 0.87, "rev-vdW-DF2": 0.75, "RPBE": 0.62, "ωB97M-V on a cluster": 0.75}, {"member": "at the two atoms of one dimer (bare Si and bare Ge)", "note": "Its value was withheld."}, {"member": "at the two atoms of one dimer (bare Si and bare P)", "note": "Its value was withheld."}, {"member": "at the two atoms of one dimer (bare Si and bare Sb)", "note": "Other bonds changed too, so its value isn't this step's."}, {"member": "at the two atoms of one dimer (bare Si and bare Si)", "note": "Its own record says why its value may be off, so it's left out here."}, {"member": "at the two atoms of one dimer (bare Si and bare Sn)", "note": "Its own record lists a doubt.", "r²SCAN+rVV10": 0.75, "CCSD(T) on a cluster": 0.66, "HSE06-D3(BJ)": 0.88, "rev-vdW-DF2": 0.81, "RPBE": 0.68, "ωB97M-V on a cluster": 0.76}], "agreement": {"margin": 0.03, "all methods but CCSD(T) on a cluster and RPBE and ωB97M-V on a cluster": {"on_each_member's_sign": {"agree": 5, "disagree": 0}, "on_each_pair's_order": {"agree": 9, "disagree": 0, "too_close_to_tell": 1}}, "all methods": {"on_each_member's_sign": {"agree": 5, "disagree": 0}, "on_each_pair's_order": {"agree": 7, "disagree": 2, "too_close_to_tell": 1}}, "HSE06-D3(BJ) against r²SCAN+rVV10": {"on_each_member's_sign": {"agree": 5, "disagree": 0}, "on_each_pair's_order": {"agree": 9, "disagree": 0, "too_close_to_tell": 1}, "mean_difference": 0.112, "mean_absolute_difference_as_percent_of_the_mean_size": 13.1, "mean_absolute_difference_in_changes_between_members_as_percent_of_their_mean_size": 14.4}, "rev-vdW-DF2 against r²SCAN+rVV10": {"on_each_member's_sign": {"agree": 5, "disagree": 0}, "on_each_pair's_order": {"agree": 9, "disagree": 0, "too_close_to_tell": 1}, "mean_difference": 0.028, "mean_absolute_difference_as_percent_of_the_mean_size": 7.9, "mean_absolute_difference_in_changes_between_members_as_percent_of_their_mean_size": 36.3}, "ωB97M-V against r²SCAN+rVV10": {"on_each_member's_sign": {"agree": 2, "disagree": 0}, "on_each_pair's_order": {"agree": 1, "disagree": 0}, "mean_difference": -0.085, "mean_absolute_difference_as_percent_of_the_mean_size": 11.9, "mean_absolute_difference_in_changes_between_members_as_percent_of_their_mean_size": 47.8}, "RPBE against r²SCAN+rVV10": {"on_each_member's_sign": {"agree": 5, "disagree": 0}, "on_each_pair's_order": {"agree": 9, "disagree": 0, "too_close_to_tell": 1}, "mean_difference": -0.086, "mean_absolute_difference_as_percent_of_the_mean_size": 13.3, "mean_absolute_difference_in_changes_between_members_as_percent_of_their_mean_size": 38.8}, "CCSD(T) on a cluster against r²SCAN+rVV10": {"on_each_member's_sign": {"agree": 4, "disagree": 0}, "on_each_pair's_order": {"agree": 3, "disagree": 1, "too_close_to_tell": 2}, "mean_difference": -0.0975, "mean_absolute_difference_as_percent_of_the_mean_size": 14.0, "mean_absolute_difference_in_changes_between_members_as_percent_of_their_mean_size": 85.5}, "ωB97M-V on a cluster against r²SCAN+rVV10": {"on_each_member's_sign": {"agree": 2, "disagree": 0}, "on_each_pair's_order": {"agree": 0, "disagree": 0, "too_close_to_tell": 1}, "mean_difference": 0.005, "mean_absolute_difference_as_percent_of_the_mean_size": 0.7, "mean_absolute_difference_in_changes_between_members_as_percent_of_their_mean_size": null}}}, {"quantity": "the adsorption energy, in eV", "methods_and_checks": [{"for": ["at the two atoms of one dimer (bare Ge and bare Ge)", "at the two atoms of one dimer (bare Si and bare C)", "at the two atoms of one dimer (bare Si and bare Ga)", "at the two atoms of one dimer (bare Si and bare Sn)"], "about": "Plane-wave PAW DFT on slabs in the DFT code, with no zero-point terms. A learned potential proposed the structures, r²SCAN+rVV10 converged them, and any other method is a single point on those. This sort of step missed our check against measurements. Against 3 measured activation energies of hydrides' and HCl's sticking on Si(001) and Ge(001), with zero-point terms added and the lowest of our mechanisms for each, r²SCAN+rVV10 was off by 0.33 eV on average (98% of their mean size), and too low in each. On the same structures the error was 0.26 eV (77%) in HSE06-D3(BJ), 0.21 eV (62%) in rev-vdW-DF2, 0.19 eV (57%) in RPBE. An apparent activation energy of sticking is only a rough measure of the saddle's energy from the gas. RPBE has no dispersion term, so can put a state that dispersion binds, as it does a large adsorbed molecule, far too high. The methods' agreement is therefore also counted without it. A value “on a cluster” is a hybrid's on the slab, corrected to the named method on a cluster that is cut from it, and so isn't independent of that hybrid's."}, {"for": ["at the two atoms of one dimer (bare Si and bare As)", "at the two atoms of one dimer (bare Si and bare Ge)", "at the two atoms of one dimer (bare Si and bare P)", "at the two atoms of one dimer (bare Si and bare Si)"], "about": "Plane-wave PAW DFT on slabs in the DFT code, with no zero-point terms. A learned potential proposed the structures, r²SCAN+rVV10 converged them, and any other method is a single point on those. This sort of step missed our check against measurements. Against 3 measured activation energies of hydrides' and HCl's sticking on Si(001) and Ge(001), with zero-point terms added and the lowest of our mechanisms for each, r²SCAN+rVV10 was off by 0.33 eV on average (98% of their mean size), and too low in each. On the same structures the error was 0.26 eV (77%) in HSE06-D3(BJ), 0.21 eV (62%) in rev-vdW-DF2, 0.19 eV (57%) in RPBE. An apparent activation energy of sticking is only a rough measure of the saddle's energy from the gas. RPBE has no dispersion term, so can put a state that dispersion binds, as it does a large adsorbed molecule, far too high. The methods' agreement is therefore also counted without it."}], "members": [{"member": "at the two atoms of one dimer (bare Ge and bare Ge)", "r²SCAN+rVV10": -0.33, "CCSD(T) on a cluster": -0.36, "HSE06-D3(BJ)": -0.42, "rev-vdW-DF2": -0.34, "RPBE": 0.18, "ωB97M-V": -0.43}, {"member": "at the two atoms of one dimer (bare Si and bare As)", "note": "Its own record lists a doubt.", "r²SCAN+rVV10": -0.19, "HSE06-D3(BJ)": -0.27, "rev-vdW-DF2": -0.22, "RPBE": 0.11}, {"member": "at the two atoms of one dimer (bare Si and bare C)", "note": "Its own record lists a doubt.", "r²SCAN+rVV10": -0.24, "CCSD(T) on a cluster": -0.22, "HSE06-D3(BJ)": -0.33, "rev-vdW-DF2": -0.25, "RPBE": 0.12, "ωB97M-V": -0.29}, {"member": "at the two atoms of one dimer (bare Si and bare Ga)", "r²SCAN+rVV10": -0.37, "CCSD(T) on a cluster": -0.38, "HSE06-D3(BJ)": -0.43, "rev-vdW-DF2": -0.34, "RPBE": 0.12, "ωB97M-V on a cluster": -0.39}, {"member": "at the two atoms of one dimer (bare Si and bare Ge)", "note": "Its own record lists a doubt. Its largest rise ends at a product far above its lowest.", "r²SCAN+rVV10": -0.35, "HSE06-D3(BJ)": -0.42, "rev-vdW-DF2": -0.34, "RPBE": 0.15, "ωB97M-V": -0.43}, {"member": "at the two atoms of one dimer (bare Si and bare P)", "note": "Its own record lists a doubt.", "r²SCAN+rVV10": -0.22, "HSE06-D3(BJ)": -0.3, "rev-vdW-DF2": -0.24, "RPBE": 0.17}, {"member": "at the two atoms of one dimer (bare Si and bare Si)", "note": "Its own record lists a doubt. Its largest rise ends at a product far above its lowest.", "r²SCAN+rVV10": -0.27, "HSE06-D3(BJ)": -0.38, "rev-vdW-DF2": -0.29, "RPBE": 0.21}, {"member": "at the two atoms of one dimer (bare Si and bare Sn)", "note": "Its own record lists a doubt.", "r²SCAN+rVV10": -0.36, "CCSD(T) on a cluster": -0.31, "HSE06-D3(BJ)": -0.41, "rev-vdW-DF2": -0.33, "RPBE": 0.08, "ωB97M-V on a cluster": -0.37}], "agreement": {"margin": 0.03, "all methods but CCSD(T) on a cluster and RPBE and ωB97M-V on a cluster": {"on_each_member's_sign": {"agree": 8, "disagree": 0}, "on_each_pair's_order": {"agree": 17, "disagree": 0, "too_close_to_tell": 11}}, "all methods": {"on_each_member's_sign": {"agree": 0, "disagree": 8}, "on_each_pair's_order": {"agree": 5, "disagree": 8, "too_close_to_tell": 15}}, "HSE06-D3(BJ) against r²SCAN+rVV10": {"on_each_member's_sign": {"agree": 8, "disagree": 0}, "on_each_pair's_order": {"agree": 18, "disagree": 0, "too_close_to_tell": 10}, "mean_difference": -0.0788, "mean_absolute_difference_as_percent_of_the_mean_size": 27.0, "mean_absolute_difference_in_changes_between_members_as_percent_of_their_mean_size": 26.8}, "rev-vdW-DF2 against r²SCAN+rVV10": {"on_each_member's_sign": {"agree": 8, "disagree": 0}, "on_each_pair's_order": {"agree": 18, "disagree": 0, "too_close_to_tell": 10}, "mean_difference": -0.0025, "mean_absolute_difference_as_percent_of_the_mean_size": 6.9, "mean_absolute_difference_in_changes_between_members_as_percent_of_their_mean_size": 32.3}, "ωB97M-V against r²SCAN+rVV10": {"on_each_member's_sign": {"agree": 3, "disagree": 0}, "on_each_pair's_order": {"agree": 2, "disagree": 0, "too_close_to_tell": 1}, "mean_difference": -0.0767, "mean_absolute_difference_as_percent_of_the_mean_size": 25.0, "mean_absolute_difference_in_changes_between_members_as_percent_of_their_mean_size": 45.5}, "RPBE against r²SCAN+rVV10": {"on_each_member's_sign": {"agree": 0, "disagree": 8}, "on_each_pair's_order": {"agree": 7, "disagree": 5, "too_close_to_tell": 16}, "mean_difference": 0.434, "mean_absolute_difference_as_percent_of_the_mean_size": 148.9, "mean_absolute_difference_in_changes_between_members_as_percent_of_their_mean_size": 106.8}, "CCSD(T) on a cluster against r²SCAN+rVV10": {"on_each_member's_sign": {"agree": 4, "disagree": 0}, "on_each_pair's_order": {"agree": 3, "disagree": 0, "too_close_to_tell": 3}, "mean_difference": 0.0075, "mean_absolute_difference_as_percent_of_the_mean_size": 8.5, "mean_absolute_difference_in_changes_between_members_as_percent_of_their_mean_size": 64.3}, "ωB97M-V on a cluster against r²SCAN+rVV10": {"on_each_member's_sign": {"agree": 2, "disagree": 0}, "on_each_pair's_order": {"agree": 0, "disagree": 0, "too_close_to_tell": 1}, "mean_difference": -0.015, "mean_absolute_difference_as_percent_of_the_mean_size": 4.1, "mean_absolute_difference_in_changes_between_members_as_percent_of_their_mean_size": null}}}, {"quantity": "the reaction energy, in eV"}]}